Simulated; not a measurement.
{"formula": "CsBiGeI6", "space_group": "P312", "property": "band gap", "method": {"name": "HSE06, without phonons or spin–orbit coupling, but for the values that name the coupling", "program": "dft", "known_error": "In our tests on 56 compounds of Tl, Pb or Bi, HSE06 without spin–orbit coupling missed the measured gap by 0.5 eV on average, and was usually too wide."}, "notes": ["HSE06's band edges were sought on its k-mesh, at points where the ground state's bands lie at or near their edges, and where its own levels pointed to a narrower gap. So a place that symmetry doesn't fix is usually taken from those bands, and is only rough.", "The change that spin–orbit coupling makes to the gap is from HSE06 made self-consistent with it.", "In our tests on 16 gaps under 4 eV, HSE06 with the coupling was 0.2 eV narrower than measured on average, and it can be 1 eV narrower in an ionic crystal.", "Coordinates of k are in the reciprocal axes of the conventional cell."], "values": {"band_gap_eV": 3.13, "gap_type": "indirect, but nearly direct", "valence_top_at": "near k = (0.2, 0.07, 0.5)", "conduction_bottom_at": "A", "least_direct_gap_eV": 3.16, "least_direct_gap_at": "A", "band_gap_with_spin_orbit_eV": 2.15, "gap_type_with_spin_orbit": "indirect", "least_direct_gap_with_spin_orbit_eV": 2.2}, "structure": {"cell": {"a": 7.752, "c": 8.465}, "sites": [["Cs", "1a", 0, 0, 0], ["Bi", "1d", "1/3", "2/3", 0.5], ["Ge", "1f", "2/3", "1/3", 0.5], ["I", "6l", 0.372, 0.0083, 0.7111]], "relaxed_in": "r²SCAN+rVV10", "starting_structure": "a calculated one from the Alexandria database"}, "ground_state": {"method": "r²SCAN+rVV10", "program": "dft", "energy_above_hull_meV_per_atom": 63, "band_gap_eV": 2.74, "band_gap_with_spin_orbit_eV": 1.78, "magnetic_order": "none"}, "notes_on_the_results": {"notes": ["At their nearest, the two edges' k-points lie 0.22 Å⁻¹ apart."]}, "run_times": {"this_property": ["HSE06 single point with band energies, 2 runs (9 atoms): 54 s (12 k-points, bands at 4 k-points) and 68 s (3×3×3 k-mesh, bands at 5 k-points) on 16 vCPUs (Intel Xeon).", "HSE06+SOC single point with band energies (9 atoms, 12 k-points, bands at 4 k-points): 5.4 min on 32 vCPUs (Intel Xeon).", "Together these used 3.4 vCPU-hours."]}}